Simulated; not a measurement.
{"material": "amorphous SiO₂/largely crystalline HfO₂ with an oxide layer of 50% Nb and 50% Ta", "family": "dipole layers between amorphous silica and largely crystalline hafnia", "design": {"dopant": "Nb", "codopant": "Ta", "share": 50}, "added_cations_1e14_per_cm2": {"Nb": 3.63, "Ta": 3.63}, "method": "Learned potentials made this structure. NEP89 quenched the two films, and PET-MAD relaxed them, and then, with every mass set to 25 u, melted the middle of the stack at 5000 K, held it at 3200 K for 4.5 ps, cooled it to 1400 K in 9 ps and then to 100 K, and relaxed it. r²SCAN at 500 eV (PAW, Γ point, dipole correction) then relaxed it for up to 12 steps, towards 0.12 eV/Å. Atoms tagged 0 stayed where the potentials put them, and those tagged 2 moved as one body. The undoped stacks' and crystalline oxides' values were calculated beforehand in the DFT code, with the same PAW files. A threshold shift is the vacuum step of a blank, which is the same stack with a layer of HfO₂, less this stack's.", "check_against_measurements": "This method missed its check: for six elements, differences between mean shifts were 0.32 V off, where 0.25 was allowed and predicting no change gives 0.44. That supports a large change's direction, and not its size. The other quantities are unchecked. No measured shift was compared for Nb.", "limits": "There is no silicon channel, gate metal or fixed charge, and the layer was put at the interface by hand. The potentials have no explicit long-range electrostatics. PET-MAD's energies favour large dipoles more than r²SCAN's do, so it probably exaggerates differences between layers. The slab's free faces can set its gap. The melt's height is fixed by an assumed volume for each oxide, which the added thickness mostly repeats.", "note": "This is one small glass. Its step scatters from glass to glass by 0.6 to 1.2 V, depending on the layer, so only the mean of many is a prediction. A state's shares are as the DFT code divides it among the atoms, and another division would give other shares.", "zero_of_the_shifts": "The blank only adds HfO₂ to HfO₂, which should shift nothing, yet its vacuum step lies 0.26 ± 0.05 V from that of the stack with no layer, for an unknown cause. So the zero of these shifts is unsure by about that much, and those from the blank were mostly more negative than the measured ones. This layer's mean shift is negative from the blank and positive from the stack with no layer, so the calculation doesn't show which way it moves a threshold.", "threshold_shift_of_all_cells_V": {"mean": -0.201, "standard_error": 0.067, "cells": 128, "mean_from_the_stack_with_no_layer": 0.063}, "r2SCAN": {"vacuum_step_hafnia_less_silica_eV": -1.207, "slab_gap_eV": 3.08, "highest_filled_state_shares": {"O": 0.95, "Si": 0.0, "Hf": 0.02, "Nb": 0.0, "Ta": 0.03}, "lowest_empty_state_shares": {"O": 0.31, "Si": 0.0, "Hf": 0.02, "Nb": 0.56, "Ta": 0.11}, "threshold_shift_V": 0.036, "largest_force_left_eV_per_angstrom": 0.117, "dopants": {"Nb": {"effective_coordination_number": 4.41, "oxygen_bond_angstrom": 1.913, "share_of_its_oxygens_on_Si": 0.06, "share_of_its_oxygens_on_Hf": 0.31}, "Ta": {"effective_coordination_number": 4.37, "oxygen_bond_angstrom": 1.893, "share_of_its_oxygens_on_Si": 0.11, "share_of_its_oxygens_on_Hf": 0.39}}, "Si_O_Si_bridges": 47, "oxygens_on_one_Si": 2, "O_O_bonds": 0}, "structure_from_the_learned_potentials": {"cell_angstrom": [10.5, 10.5, 30.0], "elements": "O O O O O Si Si O O O O O O O Si O O Si O O O Si Si Si Si O O Si O O O Si O Si O O O O O O O Si O O O Si O Si O O Si Si O O Si O Si O O Si Si O O O Si O Si O O Si O Si Hf Hf Hf Hf Hf O O O O Hf O O Hf O Hf Hf Hf O O O O Hf O Hf O O O O O O O O O O O O O O O Hf Hf O Hf O Hf O O O Hf O Hf O O O O Hf O Hf O Hf Hf Hf O O O O O O O O O Hf O Nb O O Ta O O Nb Nb Ta O O O O O O Ta O O O Ta O O Nb O O O O", "tags": "1110111100111110000111101000101100000110110110000100000100101100011000012121212121222121221112221112222122112112122122121111221111112122122122111111111111111111111111111111", "positions_angstrom": [[3.398, 8.352, 12.601], [2.397, 7.43, 10.382], [2.18, 4.492, 10.1], [6.349, 4.383, 5.851], [6.888, 9.005, 9.337], [3.259, 7.001, 11.685], [1.937, 4.334, 11.697], [4.767, 6.639, 11.328], [3.03, 7.819, 6.203], [0.044, 4.913, 8.581], [10.398, 0.276, 10.032], [8.172, 3.141, 12.226], [8.157, 10.27, 11.376], [6.748, 5.074, 11.599], [2.948, 9.9, 12.278], [4.617, 9.996, 6.372], [5.6, 1.878, 5.857], [1.66, 4.864, 8.638], [2.139, 3.711, 7.605], [2.497, 5.728, 12.33], [7.272, 7.68, 11.531], [6.746, 3.472, 11.552], [2.457, 8.802, 9.518], [7.954, 4.515, 6.115], [6.316, 6.464, 10.978], [3.749, 8.804, 8.552], [10.024, 2.492, 7.537], [2.183, 3.877, 5.984], [6.596, 2.936, 10.01], [4.959, 3.397, 7.93], [10.353, 9.371, 12.315], [9.654, 3.031, 11.592], [3.728, 3.622, 5.554], [8.817, 10.15, 6.251], [9.662, 0.844, 5.52], [1.021, 2.878, 5.389], [1.15, 9.013, 8.55], [5.484, 2.827, 12.354], [6.459, 6.427, 9.365], [2.187, 6.271, 8.042], [0.351, 4.068, 12.0], [4.103, 2.16, 11.806], [5.723, 0.973, 8.33], [9.346, 8.448, 9.925], [2.511, 9.94, 10.707], [6.803, 7.678, 8.402], [1.872, 5.429, 5.576], [10.202, 9.527, 9.034], [5.679, 7.827, 7.233], [3.96, 0.659, 12.454], [5.149, 3.364, 6.303], [10.038, 2.383, 5.909], [9.385, 9.998, 7.752], [8.171, 4.303, 7.73], [5.798, 0.552, 6.748], [4.177, 2.07, 10.178], [9.48, 3.697, 8.479], [8.848, 3.365, 5.369], [10.117, 1.572, 12.159], [4.233, 8.568, 7.038], [7.902, 8.86, 10.606], [9.389, 3.117, 9.985], [7.244, 10.468, 6.368], [8.555, 5.945, 5.598], [9.135, 7.288, 6.318], [2.819, 3.069, 12.203], [5.37, 2.352, 9.11], [8.223, 7.359, 7.677], [0.26, 7.228, 6.496], [1.817, 6.752, 6.531], [8.934, 8.699, 5.516], [9.756, 0.154, 11.514], [0.877, 1.398, 24.195], [5.141, 4.906, 20.447], [3.472, 3.149, 23.11], [10.32, 8.41, 20.469], [8.72, 6.648, 23.087], [3.767, 3.282, 20.947], [2.356, 4.897, 22.814], [6.249, 10.098, 20.699], [7.6, 4.899, 22.802], [2.473, 3.254, 19.334], [4.843, 3.153, 24.583], [7.285, 10.143, 24.62], [6.137, 1.397, 24.206], [8.974, 10.11, 20.911], [3.473, 6.65, 23.107], [7.696, 3.093, 19.166], [8.718, 10.148, 23.086], [2.029, 3.146, 24.631], [1.051, 3.118, 20.866], [0.962, 6.692, 20.803], [3.834, 8.496, 18.746], [6.137, 4.898, 24.203], [10.087, 3.148, 24.562], [0.882, 4.896, 24.197], [4.685, 6.689, 16.746], [6.434, 1.341, 18.895], [5.31, 4.238, 16.038], [4.882, 1.405, 22.625], [4.882, 8.399, 22.623], [7.286, 6.648, 24.618], [2.028, 6.649, 24.624], [3.705, 10.008, 20.936], [7.602, 8.398, 22.799], [10.129, 1.402, 22.605], [8.965, 3.145, 20.948], [8.996, 4.873, 19.11], [10.13, 8.402, 22.607], [6.247, 6.716, 20.618], [1.985, 0.259, 17.342], [6.139, 8.396, 24.202], [7.789, 6.486, 19.305], [7.285, 3.15, 24.62], [0.881, 8.399, 24.194], [3.711, 6.714, 20.877], [3.47, 10.152, 23.106], [4.841, 10.152, 24.578], [1.247, 8.981, 15.636], [2.027, 10.149, 24.627], [2.482, 10.087, 19.223], [8.992, 6.65, 20.988], [5.123, 1.399, 20.478], [0.82, 2.166, 18.574], [10.088, 6.65, 24.561], [4.841, 6.65, 24.583], [2.261, 1.734, 15.252], [5.098, 8.435, 20.497], [3.527, 1.401, 19.211], [2.332, 6.662, 19.294], [6.233, 3.144, 20.666], [10.382, 4.877, 20.563], [8.718, 3.149, 23.087], [10.32, 1.531, 20.48], [2.354, 1.401, 22.812], [10.13, 4.897, 22.609], [1.285, 4.928, 19.111], [2.356, 8.402, 22.814], [4.88, 4.903, 22.624], [0.967, 10.338, 20.491], [10.085, 10.154, 24.56], [7.601, 1.398, 22.808], [6.322, 8.591, 18.608], [7.752, 10.242, 19.212], [2.14, 6.334, 17.167], [0.853, 5.889, 15.815], [7.883, 5.089, 14.838], [3.805, 5.008, 18.861], [3.657, 4.908, 16.616], [6.474, 4.866, 18.85], [2.778, 3.356, 17.248], [0.875, 2.315, 16.62], [2.499, 10.436, 15.596], [0.326, 8.653, 14.012], [10.2, 1.256, 15.951], [0.278, 4.141, 16.102], [0.641, 6.83, 14.037], [7.905, 3.329, 17.142], [1.279, 8.386, 18.991], [2.644, 5.114, 15.095], [7.128, 4.819, 16.382], [7.613, 6.574, 17.224], [9.121, 8.766, 14.738], [10.047, 7.004, 16.536], [5.194, 8.396, 17.036], [8.922, 1.4, 19.057], [8.894, 8.247, 18.993], [8.467, 8.284, 16.489], [4.194, 9.714, 16.052], [1.911, 10.065, 13.552], [8.402, 9.914, 17.234], [6.63, 8.478, 15.844]]}, "structure_after_r2SCAN": {"cell_angstrom": [10.5, 10.5, 30.0], "elements": "O O O O O Si Si O O O O O O O Si O O Si O O O Si Si Si Si O O Si O O O Si O Si O O O O O O O Si O O O Si O Si O O Si Si O O Si O Si O O Si Si O O O Si O Si O O Si O Si Hf Hf Hf Hf Hf O O O O Hf O O Hf O Hf Hf Hf O O O O Hf O Hf O O O O O O O O O O O O O O O Hf Hf O Hf O Hf O O O Hf O Hf O O O O Hf O Hf O Hf Hf Hf O O O O O O O O O Hf O Nb O O Ta O O Nb Nb Ta O O O O O O Ta O O O Ta O O Nb O O O O", "tags": "1110111100111110000111101000101100000110110110000100000100101100011000012121212121222121221112221112222122112112122122121111221111112122122122111111111111111111111111111111", "positions_angstrom": [[3.188, 8.441, 12.696], [2.357, 7.476, 10.409], [2.203, 4.522, 10.099], [6.349, 4.383, 5.851], [6.909, 9.015, 9.318], [3.186, 7.1, 11.75], [1.958, 4.372, 11.694], [4.73, 6.905, 11.391], [3.03, 7.819, 6.203], [0.044, 4.913, 8.581], [10.39, 0.294, 10.02], [8.172, 3.336, 12.209], [8.139, 10.306, 11.34], [6.538, 5.127, 11.619], [2.893, 10.005, 12.304], [4.617, 9.996, 6.372], [5.6, 1.878, 5.857], [1.66, 4.864, 8.638], [2.139, 3.711, 7.605], [2.498, 5.762, 12.354], [7.28, 7.708, 11.533], [6.717, 3.539, 11.543], [2.456, 8.834, 9.53], [7.954, 4.515, 6.115], [6.241, 6.555, 11.006], [3.749, 8.804, 8.552], [10.024, 2.492, 7.537], [2.183, 3.877, 5.984], [6.601, 2.967, 10.008], [4.959, 3.397, 7.93], [10.345, 9.525, 12.382], [9.642, 3.117, 11.582], [3.728, 3.622, 5.554], [8.817, 10.15, 6.251], [9.662, 0.844, 5.52], [1.021, 2.878, 5.389], [1.15, 9.013, 8.55], [5.507, 2.819, 12.355], [6.404, 6.467, 9.393], [2.187, 6.271, 8.042], [0.369, 4.115, 11.979], [4.122, 2.185, 11.794], [5.723, 0.973, 8.33], [9.36, 8.458, 9.948], [2.508, 9.99, 10.709], [6.803, 7.678, 8.402], [1.872, 5.429, 5.576], [10.202, 9.527, 9.034], [5.679, 7.827, 7.233], [4.009, 0.683, 12.428], [5.149, 3.364, 6.303], [10.038, 2.383, 5.909], [9.385, 9.998, 7.752], [8.171, 4.303, 7.73], [5.798, 0.552, 6.748], [4.183, 2.1, 10.17], [9.48, 3.697, 8.479], [8.848, 3.365, 5.369], [10.041, 1.647, 12.146], [4.233, 8.568, 7.038], [7.906, 8.877, 10.6], [9.378, 3.127, 9.98], [7.244, 10.468, 6.368], [8.555, 5.945, 5.598], [9.135, 7.288, 6.318], [2.841, 3.102, 12.195], [5.381, 2.36, 9.108], [8.223, 7.359, 7.677], [0.26, 7.228, 6.496], [1.817, 6.752, 6.531], [8.934, 8.699, 5.516], [9.723, 0.224, 11.49], [0.799, 2.213, 24.383], [5.08, 5.714, 20.649], [3.394, 3.963, 23.298], [10.274, 9.212, 20.64], [8.642, 7.463, 23.275], [3.695, 4.088, 21.141], [2.277, 5.712, 23.003], [6.184, 10.907, 20.878], [7.522, 5.714, 22.99], [2.425, 4.03, 19.524], [4.765, 3.967, 24.772], [7.207, 10.957, 24.808], [6.059, 2.211, 24.394], [8.901, 10.888, 21.074], [3.395, 7.465, 23.295], [7.64, 3.909, 19.378], [8.64, 10.963, 23.274], [1.951, 3.96, 24.819], [0.981, 3.912, 21.038], [0.894, 7.49, 20.974], [3.809, 9.354, 18.905], [6.059, 5.713, 24.392], [10.009, 3.962, 24.75], [0.803, 5.71, 24.385], [4.713, 7.429, 17.005], [6.387, 2.157, 19.094], [5.307, 5.014, 16.204], [4.804, 2.219, 22.813], [4.804, 9.213, 22.811], [7.208, 7.463, 24.806], [1.95, 7.463, 24.812], [3.623, 10.81, 21.117], [7.523, 9.212, 22.987], [10.051, 2.216, 22.793], [8.904, 3.952, 21.141], [8.936, 5.692, 19.314], [10.052, 9.217, 22.795], [6.175, 7.524, 20.836], [2.061, 1.002, 17.405], [6.061, 9.21, 24.39], [7.714, 7.308, 19.505], [7.207, 3.964, 24.808], [0.803, 9.214, 24.383], [3.64, 7.524, 21.05], [3.392, 10.966, 23.294], [4.763, 10.966, 24.766], [1.162, 9.714, 15.788], [1.948, 10.963, 24.816], [2.416, 10.921, 19.385], [8.914, 7.485, 21.173], [5.072, 2.203, 20.679], [0.881, 2.768, 18.802], [10.01, 7.464, 24.749], [4.763, 7.464, 24.771], [2.147, 2.336, 15.264], [5.033, 9.246, 20.687], [3.514, 2.198, 19.399], [2.271, 7.446, 19.474], [6.168, 3.952, 20.876], [10.317, 5.679, 20.752], [8.64, 3.964, 23.275], [10.269, 2.314, 20.676], [2.276, 2.215, 23.0], [10.052, 5.711, 22.797], [1.228, 5.703, 19.302], [2.278, 9.216, 23.002], [4.802, 5.718, 22.812], [0.906, 11.117, 20.685], [10.007, 10.969, 24.748], [7.523, 2.212, 22.997], [6.31, 9.326, 18.836], [7.694, 11.073, 19.383], [2.15, 7.069, 17.374], [0.829, 6.511, 16.085], [7.947, 5.772, 15.029], [3.754, 5.773, 19.054], [3.66, 5.642, 16.841], [6.418, 5.68, 19.067], [2.783, 4.069, 17.434], [0.916, 2.906, 16.819], [2.482, 11.068, 15.63], [0.288, 9.137, 14.188], [10.117, 1.971, 16.232], [0.297, 4.764, 16.402], [0.624, 7.335, 14.272], [7.865, 4.118, 17.363], [1.254, 9.188, 19.177], [2.633, 5.842, 15.326], [7.128, 5.591, 16.551], [7.632, 7.324, 17.406], [9.103, 9.417, 14.934], [10.066, 7.703, 16.743], [5.174, 9.15, 17.236], [8.879, 2.216, 19.248], [8.915, 9.0, 19.097], [8.491, 9.053, 16.736], [4.168, 10.353, 16.114], [1.914, 10.404, 13.576], [8.344, 10.712, 17.422], [6.65, 9.223, 16.099]]}, "run_times": ["melt and quench of 2 cells with the learned potential PET-MAD, 64 runs (172 atoms): 2,566 to 5,999 s each on 4 vCPUs (AMD EPYC, Intel Xeon).", "r²SCAN relaxation, 128 runs (172 atoms): 135 to 1,030 s each on 16 vCPUs (AMD EPYC, Intel Xeon).", "HSE06 single point, 4 runs (172 atoms): 442 to 1,088 s each on 16 vCPUs (AMD EPYC, Intel Xeon)."]}